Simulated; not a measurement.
{"property": "core-level binding energies and their shifts (XPS)", "surface": "amorphous SiO₂ with 2.1 OSiMe₃ and 2.1 OH per nm²", "species": "IMe (1,3-dimethylimidazol-2-ylidene), after a reaction on the surface. It has become C5H9N2 (with H from the slab, with no bond to the surface). Within the slab 1 O–H bond opened.", "structure_from": "r²SCAN+rVV10 in our DFT code relaxed it, after a search with a learned potential. That search was for the whole adsorbate and met this product on the way, so other products may lie lower, and the barrier to it wasn't calculated. In that functional it lies at -1.65 eV from the clean slab and the free adsorbate.", "series": ["Core levels of the products of the adsorption of IMe on amorphous SiO₂, changing how the surface is ended"], "slab": "The slab was cut from a glass that the learned potential PET-MAD-S 1.6 quenched from the melt, and that r²SCAN+rVV10 relaxed to zero stress. Its lower part is held, and the cut bonds there are capped with H or OH. That potential chose which silanols to condense, and annealed the top, and r²SCAN+rVV10 then chose among several forms. SiMe₃ took the place of H in half of the silanols. Here its cell has 60 O, 32 Si, 44 H, 14 C and 2 N in all, on 1.45 nm², which makes 0.69 of the added species per nm². This is one patch of 1.5 nm² of one glass, whose sites differ from each other and from other patches'. It has strained small rings, and hollows about 5 Å deep. The clean face is metastable, as a rearranged form of a slab of 137 atoms lies about 0.1 eV lower in r²SCAN+rVV10.", "definition": "A binding energy is the energy that takes one electron out of that atom's core shell, with the other electrons relaxed and the nuclei held, as in the main line of an X-ray photoelectron spectrum (XPS). It counts from the clean face's vacuum level, with the substrate's own lines held where they are on the clean face, as spectra are aligned in practice. A measured spectrum counts from the sample's Fermi level, and so lies several eV lower, so it's the distances between the lines here, the substrate's included, that compare with one. A shift is this line less the other, so that a positive one is a higher binding energy. Its initial-state part is the change in the depth of the shell's Kohn–Sham level without a hole, and its final-state part is the rest, which is negative where the hole is better screened. Satellites, multiplets and vibrations are left out.", "method": "Plane-wave PAW DFT in VASP 6.6.1, in r²SCAN, HSE06 and PBEsol, all on that one structure, with a cutoff of 450 eV, real-space projectors, Gaussian smearing of 0.05 eV, the Γ point, and the Coulomb kernel cut off across the vacuum. The PAW files are O, Si_GW, H, C and N_GW. Each energy is the difference of two self-consistent total energies, with and without the hole (ΔSCF). The hole is spherical and has no spin, and the rest of the core is frozen. The runs have no spin. The electron leaves the slab. Our own classical correction turns the thin slab, with a hole in every cell, into a thick solid with one hole. It treats the hole as a charge in a layered dielectric (after Komsa and Pasquarello, Phys. Rev. Lett. 110, 095505, 2013), whose permittivity is the slab's own answer to a field in r²SCAN. With a hole the bands' fillings are held, with few or no empty bands, so VASP's warnings of too few bands and of their order are expected. The energy is minimised until a step gains under 3 meV, or for at most 16 steps (twice, if those still gain over 30), in PBEsol from the ground state's orbitals, and then in each other functional from the last one's. That aims at the state which grows out of the ground state, though where the hole pulls an empty level down, electrons can drift into it. Charges are Bader's, from critic2, and count the hole's own. They're only a rough guide to a shift, since a hole makes its atom's basin swell, and the border between two atoms of one element moves easily. So a species' gain of Bader electrons overstates what the hole draws from the slab, most of all where its atom is bonded to the surface. A bond here is a distance within about 0.4 Å of the sum of two covalent radii.", "scale": "The calculation gives only differences, so each functional is made to match one measured line of each element, which no shift depends on: N 1s at 405.52 eV in NH3 gas (as given by Jana and Herbert, 2023); C 1s at 290.84 eV in CH4 gas (as given by Wang and Chong, 2025); O 1s at 539.9 eV in H2O gas (as given by Ozaki et al., 2016); Si 2p3/2 at 107.1 eV in SiH4 gas (our estimate from the 107.3 eV that Ozaki et al., 2016 give for Si 2p, which we take for the doublet's centre).", "known_errors": "Our lab check was on OH, water and small molecules on oxides, half of them on TiO₂. r²SCAN missed 14 measured shifts between two lines of one element in one sample by 0.30 eV on average, or 11% of their mean size (HSE06 by 0.31 eV and PBEsol by 0.29 eV), and by 1.1 at most, and had the right sign in 14 of the 14 of 0.2 eV or more. It missed 4 distances between lines of unlike elements by 0.34 eV on average, or 0.16% (HSE06 by 0.26 eV and PBEsol by 0.53 eV), and by 0.5 at most. That met our own marks. It had no case like this one, with such a species on this sort of substrate, so these values' errors may be larger. On the molecules by which we chose the PAW files, r²SCAN's shifts differed on average from those of all-electron PySCF, whose whole core relaxes, by 0.04 eV for N (1%; 8 molecules; 0.02 eV in the final-state part alone), 0.05 eV for C (1%; 10 molecules; 0.03 eV in the final-state part alone), 0.03 eV for O (2%; 8 molecules; 0.05 eV in the final-state part alone) and 0.18 eV for Si (7%; 6 molecules; 0.11 eV in the final-state part alone). In tests on a few insulators and semiconductors, a line moved by 0.03 eV on average and 0.16 at most with the holes twice as far apart, at the same coverage (21 holes, in PBEsol); by 0.03 eV on average and 0.10 at most with a thicker slab (9 holes, in PBEsol); by 0.01 eV on average and 0.08 at most with a finer k-mesh (15 holes, in PBEsol); by 0.03 eV on average and 0.13 at most with a cutoff of 600 eV and exact projectors (9 holes, in r²SCAN). Between our thin slabs of one compound, the distance of the substrate's own lines from each other varies by up to about 0.4 eV (0.7 in SrTiO₃). No shift of a surface species from a free molecule was checked against measurements, and such a one also has the error of the face's vacuum level. The lines are for this coverage, and include the field of the species in the other cells. In three PBEsol tests outside metals, a quarter of the coverage moved a line by 0.14 to 0.37 eV, or 14 to 27% of the species' change to the vacuum level. A line also depends on its structure: bonds 0.02 Å shorter moved one molecule's Hf 4f by 0.22 eV.", "substrate": {"about": "Its own lines are of a hole on one atom near the clean slab's middle, which is only 7 Å under its outermost atoms, moved by their initial-state shifts to the mean of that element's atoms there.", "binding_energy_eV": {"Si 2p3/2": {"r²SCAN": 108.38, "HSE06": 108.42, "PBEsol": 108.13}, "O 1s": {"r²SCAN": 537.58, "HSE06": 537.54, "PBEsol": 537.54}}, "standard_deviation_of_those_atoms'_levels_in_r²SCAN_eV": {"Si": 0.18, "O": 0.16}, "electronic_permittivity_in_the_slab's_middle_in_r²SCAN": 2.3, "change_of_the_vacuum_level_from_the_clean_face's_in_r²SCAN_eV": -0.99}, "lines": [{"line": "N 1s", "atom": "N1", "which_is": "N in C5H9N2 (which has no bond to the surface), bonded to 3 C", "atoms_like_it_with_itself": 2, "bond_lengths_ang": {"C": [1.33, 1.38, 1.46]}, "height_over_the_clean_face's_outermost_heavy_atom_ang": -1.8, "binding_energy_eV": {"r²SCAN": 407.14, "HSE06": 407.21, "PBEsol": 407.14}, "shifts": [{"from": "free IMe's N bonded to 3 C", "eV": {"r²SCAN": 1.33, "HSE06": 1.37, "PBEsol": 1.18}, "initial-state_part_in_r²SCAN_eV": 2.13, "final-state_part_in_r²SCAN_eV": -0.8}], "in_r²SCAN": {"bader_charge_without_and_with_the_hole_e": [-1.35, -1.21], "species'_gain_of_bader_electrons_with_the_hole": 0.11, "range_of_the_like_atoms'_initial-state_shifts_from_this_one_eV": [0.0, 0.08], "correction_for_the_hole's_images_already_included_eV": 2.39}}, {"line": "C 1s", "atom": "C2", "which_is": "C in C5H9N2 (which has no bond to the surface), bonded to 3 H and N", "atoms_like_it_with_itself": 1, "bond_lengths_ang": {"H": [1.09, 1.09, 1.09], "N": [1.46]}, "height_over_the_clean_face's_outermost_heavy_atom_ang": -2.6, "binding_energy_eV": {"r²SCAN": 291.76, "HSE06": 291.8, "PBEsol": 291.63}, "shifts": [{"from": "free IMe's C bonded to 3 H and N", "eV": {"r²SCAN": 0.01, "HSE06": 0.03, "PBEsol": -0.1}, "initial-state_part_in_r²SCAN_eV": 0.97, "final-state_part_in_r²SCAN_eV": -0.96}], "in_r²SCAN": {"bader_charge_without_and_with_the_hole_e": [0.26, -0.75], "species'_gain_of_bader_electrons_with_the_hole": 0.09, "correction_for_the_hole's_images_already_included_eV": 2.35}}, {"line": "C 1s", "atom": "C3", "which_is": "C in C5H9N2 (which has no bond to the surface), bonded to 3 H and N", "atoms_like_it_with_itself": 1, "bond_lengths_ang": {"H": [1.09, 1.09, 1.09], "N": [1.45]}, "height_over_the_clean_face's_outermost_heavy_atom_ang": -0.5, "binding_energy_eV": {"r²SCAN": 292.35, "HSE06": 292.39, "PBEsol": 292.22}, "shifts": [{"from": "free IMe's C bonded to 3 H and N", "eV": {"r²SCAN": 0.6, "HSE06": 0.62, "PBEsol": 0.49}, "initial-state_part_in_r²SCAN_eV": 1.42, "final-state_part_in_r²SCAN_eV": -0.82}], "in_r²SCAN": {"bader_charge_without_and_with_the_hole_e": [0.35, -0.75], "species'_gain_of_bader_electrons_with_the_hole": 0.08, "correction_for_the_hole's_images_already_included_eV": 2.45}}, {"line": "C 1s", "atom": "C4", "which_is": "C in C5H9N2 (which has no bond to the surface), bonded to H and 2 N", "atoms_like_it_with_itself": 1, "bond_lengths_ang": {"H": [1.1], "N": [1.33, 1.33]}, "height_over_the_clean_face's_outermost_heavy_atom_ang": -1.6, "binding_energy_eV": {"r²SCAN": 292.28, "HSE06": 292.45, "PBEsol": 292.2}, "shifts": [{"from": "free IMe's C bonded to 2 N", "eV": {"r²SCAN": 2.23, "HSE06": 2.21, "PBEsol": 2.02}, "initial-state_part_in_r²SCAN_eV": 3.0, "final-state_part_in_r²SCAN_eV": -0.77}], "in_r²SCAN": {"bader_charge_without_and_with_the_hole_e": [1.01, -0.16], "species'_gain_of_bader_electrons_with_the_hole": 0.12, "correction_for_the_hole's_images_already_included_eV": 2.39}}, {"line": "C 1s", "atom": "C5", "which_is": "C in C5H9N2 (which has no bond to the surface), bonded to H, C and N", "atoms_like_it_with_itself": 2, "bond_lengths_ang": {"H": [1.08], "C": [1.36], "N": [1.38]}, "height_over_the_clean_face's_outermost_heavy_atom_ang": -1.1, "binding_energy_eV": {"r²SCAN": 291.79, "HSE06": 291.88, "PBEsol": 291.76}, "shifts": [{"from": "free IMe's C bonded to H, C and N", "eV": {"r²SCAN": 0.91, "HSE06": 0.93, "PBEsol": 0.8}, "initial-state_part_in_r²SCAN_eV": 1.66, "final-state_part_in_r²SCAN_eV": -0.75}], "in_r²SCAN": {"bader_charge_without_and_with_the_hole_e": [0.36, -0.78], "species'_gain_of_bader_electrons_with_the_hole": 0.1, "correction_for_the_hole's_images_already_included_eV": 2.42}}, {"line": "O 1s", "atom": "O6", "which_is": "surface O bonded to Si", "atoms_like_it_with_itself": 1, "bond_lengths_ang": {"Si": [1.56]}, "hydrogen_bonds": ["accepted from O, 1.38 Å from the H"], "height_over_the_clean_face's_outermost_heavy_atom_ang": -3.5, "binding_energy_eV": {"r²SCAN": 534.73, "HSE06": 534.66, "PBEsol": 534.85}, "shifts": [{"from": "the substrate's own line", "eV": {"r²SCAN": -2.85, "HSE06": -2.88, "PBEsol": -2.69}, "initial-state_part_in_r²SCAN_eV": -2.45, "final-state_part_in_r²SCAN_eV": -0.4}], "in_r²SCAN": {"bader_charge_without_and_with_the_hole_e": [-1.54, -0.85], "correction_for_the_hole's_images_already_included_eV": 2.3}}], "agreement_of_the_functionals": {"shifts_whose_sign_they_agree_on": 5, "shifts_whose_sign_they_disagree_on": 0, "other_shifts_within_0.1_eV_of_zero_in_one_or_more": 1, "their_mean_span": "0.16 eV, or 12% of the shifts' mean size"}, "clean_face's_top_atoms'_binding_energies_in_r²SCAN_eV": ["C bonded to 3 H and Si, 0.3 Å deep: 289.12", "O bonded to H and Si, 3.2 Å deep: 537.10", "O bonded to H and Si, 3.8 Å deep: 538.13", "O bonded to 2 Si, 4.9 Å deep: 537.47"], "structure": {"about": "In Å, with z along the outward normal. The atoms with lines are numbered, and the rest of the species and the slab's nearest atoms follow.", "cell_ang": [[12.048, 0.0, 0.0], [-0.184, 12.041, 0.0], [0.0, 0.0, 24.0]], "atoms": ["N1 0.00 0.00 0.00", "C2 -0.28 -1.14 -0.86", "C3 2.17 2.51 1.28", "C4 1.21 0.55 0.14", "C5 -0.92 0.74 0.71", "O6 3.27 0.01 -1.78", "H 2.11 0.22 -0.39", "N 1.08 1.61 0.94", "C -0.24 1.75 1.30", "H 2.06 2.83 2.32", "H 3.11 1.99 1.15", "H 2.15 3.38 0.62", "H -0.58 2.56 1.92", "H -1.97 0.49 0.71", "H -0.99 -1.80 -0.36", "H -0.70 -0.81 -1.80", "H 0.65 -1.68 -1.03", "H 2.93 1.33 -1.96", "Si 3.69 -1.47 -2.06", "H 4.65 2.25 -0.47", "O 2.80 -2.46 -1.10", "O -2.65 -0.89 -3.16", "H 1.53 -2.79 0.87", "H 0.22 -3.77 -2.09", "O 2.65 2.36 -1.88", "H 5.53 1.51 0.89", "H 0.72 5.17 1.59", "H -1.21 -4.18 -1.14", "H -0.09 4.67 0.09", "O 5.26 -1.75 -1.69", "H -3.49 -1.59 1.51", "O -2.31 1.37 -1.96", "O 3.48 -1.99 -3.62", "C 5.64 2.09 -0.03", "H 2.93 -3.42 -1.15", "H 0.10 -3.46 1.70", "H -3.22 2.95 -0.13", "O -0.60 1.12 -3.96", "H -3.65 2.72 1.57", "O 1.84 -0.12 -4.34", "C 0.05 5.49 0.79"]}, "run_times": ["the ground state of a slab in VASP, in PBEsol and then r²SCAN and then HSE06, with its answer to a field (152 atoms): 1,488 s on 16 vCPUs (AMD EPYC).", "a core hole of a slab in VASP, in PBEsol and then r²SCAN and then HSE06, 6 runs (152 atoms): 700 to 912 s each on 16 vCPUs (AMD EPYC, Intel Xeon)."]}